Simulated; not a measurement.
{"formula": "Ba2Ni9B6", "space_group": "R-3c", "property": "plasma frequency and Fermi velocity", "method": {"name": "r²SCAN", "program": "The DFT code and BoltzTraP2 26.3.1", "known_error": "In our tests on 28 metals, its plasma frequencies missed the measured ones by 13% in the median and were mostly too high, most of all in the magnets Fe and FeSn, at 1.7 and 2.6 times the measured."}, "notes": ["BoltzTraP2 interpolated the bands from 1248 irreducible k-points. The sums over the Fermi surface are at 300 K, without spin–orbit coupling. The plasma frequency is Drude's, unscreened. All electrons are taken to have one mean free path λ, which isn't calculated. Correlations that make electrons heavier are left out."], "structure": {"cell": {"a": 9.969, "c": 14.397}, "sites": [["Ba", "12c", 0, 0, 0.1232], ["Ni", "18e", 0.4679, 0, 0.25], ["Ni", "36f", 0.0139, 0.4886, 0.916], ["B", "36f", 0.0013, 0.3414, 0.8101]], "relaxed_in": "r²SCAN", "starting_structure": "a measured one from the Crystallography Open Database"}, "values": {"plasma_frequency_eV": 2.42, "rms_fermi_velocity_1e5_m_per_s": 2.69, "resistivity_times_mean_free_path_1e-16_ohm_m2": 24.7, "lowest_plasma_frequency_eV": 2.12, "highest_plasma_frequency_eV": 2.92, "resistivity_times_mean_free_path_along_best_axis_1e-16_ohm_m2": 19.4, "resistivity_times_mean_free_path_along_worst_axis_1e-16_ohm_m2": 28.5}, "ground_state": {"method": "r²SCAN", "program": "dft", "energy_above_hull_meV_per_atom": 0, "magnetic_order": "none"}, "notes_on_the_results": {"notes": ["The plasma frequency is 2.12 eV in the ab plane and 2.92 along c, with a root mean square of 2.42. On their own k-mesh, these sums have 0.38 states per eV and atom at the Fermi level.", "The resistivity times λ is 28.5 × 10⁻¹⁶ Ω m² in the ab plane and 19.4 along c, with a harmonic mean of 24.7."]}, "run_times": {"this_property": ["r²SCAN single point with band energies, 12 runs (34 atoms, 112 k-points): from 23 s (bands at 31 k-points) to 3.0 min (bands at 416 k-points) on 16 vCPUs (AMD EPYC), summing to 19 min.", "BoltzTraP2, band interpolation and Boltzmann transport, 5 runs (34 atoms, 11 bands): from 3 s (31 irreducible k-points) to 14 s (1,248 irreducible k-points) on 4 vCPUs (AMD EPYC), summing to 27 s.", "Together these used 5.1 vCPU-hours."]}}